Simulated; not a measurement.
{"formula": "Ga2SiTe", "space_group": "I-42d", "property": "refractive index and optical absorption", "method": {"name": "r²SCAN+rVV10 by independent particles, moved to HSE06's gap, without excitons, local fields, phonons or spin–orbit coupling", "program": "dft", "known_error": "In our tests on 54 crystals with direct gaps over 1.2 eV, it missed the refractive index measured below the gap by 3% on average, while Abbe numbers were about a quarter too high, and absorption near the edge was often only half the measured."}, "notes": ["If p, d or f levels of Te form a band edge, spin–orbit coupling mixes them, which can brighten a weak or forbidden transition, though not one that parity forbids, and can shrink the spread between polarisations.", "The onsets share the error of HSE06's gap. In our tests on 150 semiconductors to which it gave 1 to 4 eV, HSE06 missed the measured gap by 0.3 eV on average, and was up to about 1 eV too narrow in ionic ones.", "Coordinates of k are in the reciprocal axes of the conventional cell.", "The remaining notes are on the crystal's structure and ground state.", "Without spin–orbit coupling, a narrow gap in r²SCAN+rVV10 of a compound of Sb, Te, Hg or Tl can be too wide as well as too narrow.", "With spin–orbit coupling a gap in r²SCAN+rVV10 is usually too narrow, so it needn't be nearer the real one than the gap without."], "caution": "Some of these results are doubtful; see the notes after them.", "values": {"refractive_index_at_long_wavelengths": 3.38, "electronic_permittivity": 11.4, "refractive_index_at_589_nm": 4.21, "refractive_index_at_589_nm_by_polarisation": {"across c": 4.21, "along c": 4.19}, "birefringence_at_long_wavelengths": 0.034, "birefringence_at_589_nm": 0.019, "abbe_number": null, "onset_of_direct_absorption_at_1_per_μm_eV": 1.9, "onset_above_band_gap_eV": 0.48, "onset_of_direct_absorption_at_10_per_μm_eV": 2.43, "direct_absorption_at_589_nm_per_μm": 2.5, "efficiency_of_an_ideal_solar_cell_0.5_μm_thick_by_direct_absorption_percent": 17.2}, "structure": {"cell": {"a": 5.884, "c": 11.782}, "sites": [["Ga", "8d", 0.2003, 0.25, 0.125], ["Si", "4a", 0, 0, 0], ["Te", "4b", 0, 0, 0.5]], "relaxed_in": "r²SCAN+rVV10", "starting_structure": "a calculated one from the Alexandria database"}, "ground_state": {"method": "r²SCAN+rVV10", "program": "dft", "energy_above_hull_meV_per_atom": 28, "magnetic_order": "none"}, "notes_on_the_results": {"notes": ["Every transition is moved up by 0.37 eV, which makes the least direct gap 1.55 eV, as in HSE06. The band gap in HSE06 is 1.42 eV, and without phonons nothing is absorbed between the two.", "The transition across r²SCAN+rVV10's least direct gap, at a point near k = (0, 0, 0.09), is forbidden or nearly so: its Kane energy 2|p|²/m is under 0.01 eV. The first transition at that point whose mean Kane energy is 1 eV or more lies 0.38 eV higher.", "Direct absorption that is under 1 per μm, but can still matter in a thick piece, begins at the least direct gap of 1.55 eV.", "Some polarisation reaches 1 per μm at 1.87 eV, and at 1.99 eV all of them do, a spread of 0.12 eV. By axis, it is first reached at 1.87 eV across c and 1.99 eV along c.", "Up to 9 eV, the mean ε₂, smoothed, has a peak of 22 at 4.4 eV.", "Light of 589 nm lies above the direct gap, so the index there is the real part of a complex one, which we haven't tested and which can change fast with the wavelength. The mean index rises by 1.0945 from 656 to 486 nm, for an Abbe number of 2.9, which doesn't count, since the crystal absorbs at or near those wavelengths.", "Sunlight (AM1.5G) offers 32.2 mA/cm² above the band gap of 1.42 eV, of which a film 500 nm thick on a mirror, with no reflection at its front, absorbs 16.9. With only the radiative loss of a perfect absorber with that gap, a film's efficiency would be 17.2%.", "Spin–orbit coupling, which is left out, narrows the least direct gap by 0.16 eV, and may move the onsets by as much. The absorption at 589 nm could then be much stronger."]}, "run_times": {"this_property": ["HSE06 single point with band energies (8 atoms, 75 k-points, bands at 4 k-points): 36 s on 16 vCPUs (AMD EPYC).", "r²SCAN+rVV10 single point with independent-particle optics, 2 runs (8 atoms, 75 k-points): 12 s (1 k-point for the optics, 13 empty bands) and 51 s (38 empty bands) on 4 vCPUs (AMD EPYC).", "Together these used 14 vCPU-minutes."]}}